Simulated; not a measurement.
{"formula": "MgV5O12", "space_group": "P1", "property": "spontaneous polarisation and its reversal", "method": {"name": "r²SCAN+U (U = 1 eV on V), with a search for a non-polar structure from which the Berry phase could be followed, at 0 K", "program": "The DFT code, with our own scripts for that search", "known_error": "The error of these figures isn't known, since our tests against measurement counted no such run."}, "notes": ["Of six far references that were found, DFT was given only the two that a learned potential, PET-OMat, chose after relaxing each itself. No value here is the potential's.", "References were sought only in the crystal's primitive cell. An antipolar order that needs a larger cell wasn't tried, and could lie far lower, even below the crystal.", "The search can miss a real ferroelectric, as in our tests it did NaNO₂, which reverses by turning its groups.", "The remaining notes are on the crystal's structure and ground state.", "In our tests on oxides, the gap in r²SCAN with a U missed measured ones by 0.5 eV on average, and was about as often too wide as too narrow.", "r²SCAN+U can choose the wrong magnetic order, or give one to a crystal that really has none."], "caution": "Some of these results are doubtful; see the notes after them.", "values": {"spontaneous_polarisation_μC_per_cm2": null, "switching_barrier_upper_bound_meV_per_atom": null, "polar_well_depth_upper_bound_meV_per_atom": null, "ideal_switching_field_upper_bound_MV_per_cm": null}, "structure": {"cell": {"a": 5.759, "b": 6.671, "c": 6.746, "alpha": 84.26, "beta": 74.37, "gamma": 75.23}, "sites": [["Mg", "1a", 0.0012, 0.0007, -0.0016], ["V", "1a", 0.4837, 0.8338, 0.1691], ["V", "1a", 0.4937, 0.3066, 0.2852], ["V", "1a", 0.5095, 0.705, 0.692], ["V", "1a", 0.9873, 0.1231, 0.4793], ["V", "1a", 0.9985, 0.5304, 0.8775], ["O", "1a", 0.0074, 0.3041, 0.9968], ["O", "1a", 0.1409, 0.9596, 0.2599], ["O", "1a", 0.2041, 0.2918, 0.4303], ["O", "1a", 0.3023, 0.541, 0.7409], ["O", "1a", 0.4032, 0.8793, 0.8807], ["O", "1a", 0.4739, 0.5433, 0.1648], ["O", "1a", 0.5274, 0.8135, 0.4586], ["O", "1a", 0.6072, 0.1014, 0.1226], ["O", "1a", 0.6912, 0.2736, 0.4476], ["O", "1a", 0.8071, 0.5593, 0.7059], ["O", "1a", 0.8736, 0.7256, 0.0451], ["O", "1a", 0.993, 0.9945, 0.7006]], "relaxed_in": "r²SCAN+U (U = 1 eV on V)", "starting_structure": "a calculated one from the Materials Project"}, "ground_state": {"method": "r²SCAN+U", "program": "dft", "energy_above_hull_meV_per_atom": 43, "magnetic_order": "ferromagnetic", "kind_of_order_is_decided_in_this_method": false}, "notes_on_the_results": {"notes": ["This run failed a check, so its figures are only in these notes, as calculated, and aren't given as values. The non-polar structure that was found is so distant that, without a firm path to it, it says little of the polar well.", "No polarisation or barrier is given. The reference is a non-polar structure halfway to the reversed crystal, but its moments aren't the crystal's. Each atom is taken straight to a nearby place of its kind in the reversed copy, so routes on which a group turns far, and most on which layers slide, aren't tried.", "Relaxed with its symmetry held, the reference has space group C2/m, and came out 197 meV per atom above the crystal.", "With its own axes and origin, it has a = 11.582 Å, b = 7.648 Å, c = 5.4 Å and beta = 111.06°, with Mg at 2a (0, 0, 0), V at 2c (0, 0, 0.5), V at 4f (0.25, 0.25, 0.5), V at 4i (0.2796, 0, 0.0091), O at 4i (0.1191, 0, 0.8372), O at 4i (0.3124, 0, 0.7122), O at 8j (0.0957, 0.1595, 0.3547) and O at 8j (0.1936, 0.3297, 0.7844).", "Another reference couldn't be relaxed, and may lie lower, so no depth is given for the polar well.", "The search found only far references, which take a large shear, or a shift of over 1.2 Å for some atom or 0.56 Å as a root mean square. A real crystal may well not switch by so long a route.", "With a U this crystal's electrons have several states, which weren't searched again in the reference. That could therefore lie lower, so its energy, the well's depth and the field aren't given as values. Where a reference slides back into the crystal, it is relaxed again from a symmetric filling of the orbitals, which can leave it tens of meV per atom too high.", "The remaining notes are on the crystal's structure and ground state.", "The magnetic order is undecided, since the lowest states are too close to rank with confidence.", "The gap depends on the order: in r²SCAN+U and on the same k-points, another state, with opposed spins and no net moment, has a gap that is 0.06 eV wider."]}, "run_times": {"this_property": ["The learned potential PET-OMat, screening of polarisation-switching paths (18 atoms, 6 paths): 27 s on 4 vCPUs (Intel Xeon).", "r²SCAN+U relaxation, 3 runs (18 atoms, spin-polarised): from 71 s (100 k-points, 6 steps) to 1.7 min (80 k-points, 12 steps) on 16 vCPUs (AMD EPYC), summing to 4.2 min.", "r²SCAN+U single point (18 atoms, 175 k-points, spin-polarised): 47 s on 16 vCPUs (AMD EPYC).", "r²SCAN+U relaxation, stopped by an error, 3 runs (18 atoms, 80 k-points, spin-polarised): 58 s to 2.3 min each on 16 vCPUs (AMD EPYC), summing to 4.5 min.", "r²SCAN+U single point with band energies, 3 runs (18 atoms, 175 k-points, spin-polarised): from 59 s (bands at 44 k-points) to 85 s (bands at 324 k-points) on 16 vCPUs (AMD EPYC), summing to 3.4 min.", "Together these used 3.5 vCPU-hours."]}}